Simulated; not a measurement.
{"formula": "FeTe2O5Br", "space_group": "P2_1/c", "property": "sound speeds, the Debye temperature, and rough estimates of the thermal conductivity", "method": {"name": "Christoffel's equation for sound, starting from the crystal as relaxed in RPBE", "program": "dft", "in_general": "The elastic constants, from strained cells in the ground state's own method, give the speeds and the Debye temperature. Cahill's model gives the conductivity of a glass, and Slack's formula a rough one for the crystal, with no scattering calculated and the anharmonicity guessed from Poisson's ratio. In our test on 51 measured crystals, with r²SCAN's elastic constants, Slack's was typically off by a factor of 2.6, either way. The ground state's own program gives the stresses. Our own scripts fit the elastic constants to them, and apply the published formulas."}, "caution": "Some of these results are doubtful; see the notes after them.", "structure": {"cell": {"a": 17.313, "b": 6.682, "c": 17.834, "beta": 111.23}, "sites": [["Fe", "4e", 0.0308, 0.2153, 0.1617], ["Fe", "4e", 0.1117, 0.0271, 0.4414], ["Te", "4e", 0.0847, 0.706, 0.2008], ["Te", "4e", 0.1697, 0.5257, 0.4775], ["Te", "4e", 0.2255, 0.2385, 0.3293], ["Te", "4e", 0.3053, 0.0838, 0.5953], ["Br", "4e", 0.2933, 0.5568, 0.7604], ["Br", "4e", 0.4087, 0.6368, 0.0597], ["O", "4e", -0.008, 0.2303, 0.2464], ["O", "4e", 0.0159, 0.5164, 0.1207], ["O", "4e", 0.0799, 0.7261, 0.4331], ["O", "4e", 0.0574, 0.5515, 0.6414], ["O", "4e", 0.1055, 0.2042, -0.0222], ["O", "4e", 0.1643, 0.0457, 0.3643], ["O", "4e", 0.1483, 0.1934, 0.7261], ["O", "4e", 0.1794, 0.0123, 0.8745], ["O", "4e", 0.2054, 0.5582, 0.0426], ["O", "4e", 0.2945, 0.2945, 0.5247]], "relaxed_in": "RPBE", "starting_structure": "a measured one from the Crystallography Open Database"}, "values": {"longitudinal_sound_speed_of_a_polycrystal_in_km/s": null, "shear_sound_speed_of_a_polycrystal_in_km/s": null, "Debye_mean_of_the_sound_speeds_in_km/s": null, "highest_sound_speed_in_any_direction_in_km/s": null, "lowest_sound_speed_in_any_direction_in_km/s": null, "acoustic_impedance_of_a_polycrystal_in_MRayl": null, "Debye_temperature_from_the_elastic_constants_in_K": null, "least_lattice_thermal_conductivity_at_300_K_by_Cahill's_model_in_W/(m_K)": null, "lattice_thermal_conductivity_at_300_K_by_Slack's_formula_in_W/(m_K)": null}, "notes_on_the_results": {"notes": ["Sound, from the elastic constants by the DFT code's RPBE: there are no speeds to give.", "Elastic constants in GPa (atoms relaxed under strains of about 1%, x along a and y in the plane of a and b): C₁₁ = 1.1, C₁₂ = 0.3, C₁₃ = 0.3, C₂₂ = 44.6, C₂₃ = 0.5, C₃₃ = 2.4, C₄₄ = 1.9, C₅₅ = 0.6, C₆₆ = 0.1, C₁₅ = 0.2, C₂₅ = −0.1, C₃₅ = −0.7, C₄₆ = −0.7.", "No moduli are given, since a strain in the proportions ε₄ = 0.3, ε₆ = 1 costs too little to tell whether the crystal is mechanically stable."], "on_the_method": {"caveats": ["Its layers, chains or molecules are all but unbound in this functional, so its volume probably depends on where the relaxation stopped."]}}, "run_times": {"this_calculation": ["RPBE relaxation in a fixed cell for the elastic constants, 9 runs (144 atoms, 6 k-points, spin-polarised): from 2.3 min (1 step) to 26 min (11 steps) on 16 vCPUs, summing to 1.8 h."]}}